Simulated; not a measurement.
{"formula": "C2H3N3S", "space_group": "P2_1/c", "property": "spin–orbit splittings at the band edges", "method": {"name": "r²SCAN with spin–orbit coupling", "program": "dft", "known_error": "In our tests on 11 semiconductors with no atom heavier than tellurium, r²SCAN's split-off energies were typically 5% under the measured ones (in Carrier and Wei, arXiv:cond-mat/0403409), while its gaps are usually too narrow, and its spin splittings have had only one test against measurement (Sakano et al., arXiv:1205.3005)."}, "notes": ["The bands, and so the gap, were made self-consistent with spin–orbit coupling, with no atom moved.", "The crystal has an inversion, which with time reversal keeps every level twofold, so no band's spins are split.", "Coordinates of k are in the reciprocal axes of the conventional cell.", "The remaining notes are on the crystal's structure and ground state.", "In a crystal of molecules, the gap in r²SCAN+rVV10 was typically 35 to 45% narrower than by G₀W₀ in our tests."], "values": {"r²SCAN_gap_without_the_coupling_eV": 3.65, "r²SCAN_gap_with_the_coupling_eV": 3.65, "valence_top_at": "near k = (0.14, 0, −0.44)", "conduction_bottom_at": "near k = (0.46, 0, −0.33)", "valence_spin_splitting_meV": 0, "valence_spin_splitting_coefficient_α_eV_Å": 0, "conduction_spin_splitting_meV": 0, "conduction_spin_splitting_coefficient_α_eV_Å": 0}, "structure": {"cell": {"a": 5.468, "b": 13.285, "c": 6.304, "beta": 122.04}, "sites": [["C", "4e", 0.1091, 0.1706, -0.0012], ["C", "4e", 0.3527, 0.5916, 0.679], ["H", "4e", 0.3048, 0.2093, 0.0433], ["H", "4e", 0.2665, 0.073, 0.4938], ["H", "4e", 0.3017, 0.0084, 0.7583], ["N", "4e", 0.078, 0.1231, 0.1624], ["N", "4e", 0.1838, 0.5783, 0.4339], ["N", "4e", 0.3827, 0.0546, 0.6794], ["S", "4e", 0.1895, 0.6639, 0.8025]], "relaxed_in": "r²SCAN+rVV10", "starting_structure": "a measured one from the Crystallography Open Database"}, "ground_state": {"method": "r²SCAN+rVV10", "program": "dft", "energy_above_hull_meV_per_atom": 223, "magnetic_order": "none"}, "notes_on_the_results": {"notes": ["Without the coupling, neither edge is a threefold level that lies clear of the other bands, so no split-off energy is given."]}, "run_times": {"this_property": ["r²SCAN single point (36 atoms, 24 k-points): 14 s on 4 vCPUs (AMD EPYC).", "r²SCAN single point (36 atoms, 96 k-points): 8 s on 16 vCPUs (AMD EPYC).", "r²SCAN single point with band energies, 2 runs (36 atoms, 24 k-points): 7 s (bands at 80 k-points) and 12 s (bands at 44 k-points) on 16 vCPUs (AMD EPYC).", "r²SCAN+SOC single point with band energies (36 atoms, 24 k-points, with a search for the band edges over many further k-points): 14 s on 16 vCPUs (AMD EPYC).", "Together these used 12 vCPU-minutes."]}}